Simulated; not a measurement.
{"formula": "SrAl4Te7", "space_group": "Pmn2_1", "property": "relaxed structure and formation energy", "method": {"name": "r²SCAN+rVV10", "program": "dft"}, "notes": ["The values with spin–orbit coupling rest on a further run, with no atom moved. All the others leave it out.", "The hull is built from a list of measured and predicted phases of these elements, in the same method. Most of those were relaxed by a learned potential and then loosely by DFT, which in a few left the potential's cell as it was.", "A label such as Al1 counts that element's sites, in the structure's order.", "The formation energy is relative to fcc Sr (ferromagnetic in r²SCAN+rVV10, unlike the real metal; the moments lower that metal by about 8 meV per Sr atom), fcc Al and trigonal Te.", "Our list of phases has no other structure of this formula, so none was compared.", "The gap in r²SCAN+rVV10 is typically 20 to 30% too narrow, by our tests.", "With spin–orbit coupling a gap in r²SCAN+rVV10 is usually too narrow, so it needn't be nearer the real one than the gap without."], "caution": "Some of these results are doubtful; see the notes after them.", "values": {"formation_energy_eV_per_atom": -0.745, "energy_above_hull_meV_per_atom": 57, "cohesive_energy_eV_per_atom": 3.62, "band_gap_eV": 2.05, "gap_is_direct": false, "least_direct_gap_eV": 2.08, "density_g_per_cm3": 4.43, "volume_Å3_per_atom": 34.01, "magnetic_order": "none", "formation_energy_with_spin_orbit_eV_per_atom": -0.735, "band_gap_with_spin_orbit_eV": 1.91, "least_direct_gap_with_spin_orbit_eV": 1.91, "dimensions_of_bonding": 3, "is_polar": true, "nearest_neighbours_Å": {"Al–Te": 2.59, "Sr–Te": 3.32}, "neighbours": {"Sr": "5 Te (1 at 3.32, 2 at 3.48 and 2 at 3.52 Å)", "Al1 and Al2": "4 Te at 2.59 to 2.68 Å [AlTe₄ tetrahedron, angles 102 to 125°]", "Te1, Te2 and Te3": "2 Al at 2.59 to 2.61 Å (103 to 107° apart) and 1 Sr at 3.32 to 3.52 Å", "Te4": "3 Al (2 at 2.66 and 1 at 2.68 Å)"}, "lowest_mixture_of_other_formulas": [{"formula": "SrAl2Te4", "space_group": "P4/nbm", "share_of_atoms": 0.583, "formation_energy_eV_per_atom": -1.0, "structure_is_by_analogy": true}, {"formula": "Al2Te3", "space_group": "P2_1/c", "share_of_atoms": 0.417, "formation_energy_eV_per_atom": -0.526, "structure_is_from": "the Materials Project"}], "energy_above_that_mixture_meV_per_atom": 57}, "structure": {"cell": {"a": 16.875, "b": 7.064, "c": 6.846}, "sites": [["Sr", "2a", 0, 0.0955, 0], ["Al", "4b", 0.1214, 0.6552, 0.2555], ["Al", "4b", 0.2504, 0.831, 0.7674], ["Te", "2a", 0, 0.8342, 0.4036], ["Te", "4b", 0.1137, 0.701, 0.8781], ["Te", "4b", 0.1138, 0.3051, 0.3718], ["Te", "4b", 0.2432, 0.1911, 0.8773]], "relaxed_in": "r²SCAN+rVV10", "before_relaxation": {"source": "a guess, made by putting other elements into a known structure and scaling its cell", "space_group": "Pmn2_1", "cell": {"a": 16.812, "b": 7.148, "c": 6.904}, "sites": [["Sr", "2a", 0, 0.1052, 0], ["Al", "4b", 0.1215, 0.6554, 0.2734], ["Al", "4b", 0.2496, 0.8298, 0.7831], ["Te", "2a", 0, 0.8584, 0.4224], ["Te", "4b", 0.1065, 0.7004, 0.8869], ["Te", "4b", 0.1072, 0.2972, 0.389], ["Te", "4b", 0.2344, 0.1989, 0.8859]]}}, "notes_on_the_results": {"notes": ["DFT reaches this structure both by itself and after a learned potential has taken the relaxation's first steps. No distortion of lower symmetry was looked for, except any that an order of spins or orbitals brings, so the crystal may be unstable against one.", "Through its 5 Te, Sr shares edges with 2 Al, and corners with 6 Al. Through its 4 Te, Al1 shares an edge with 1 Sr, and corners with 1 Sr and 5 Al (Al–Te–Al 103 to 108°). Through its 4 Te, Al2 shares corners with 2 Sr and 6 Al (Al–Te–Al 103 to 108°).", "No moments survive from a start with parallel spins.", "The band gap is indirect, from the zone-boundary point k = (0.5, 0, 0) to Γ. At their nearest, the two edges' k-points lie 0.19 Å⁻¹ apart. The least direct gap lies at Γ. Here k is in the reciprocal axes of the conventional cell.", "Its band edges weren't searched for again with spin–orbit coupling, so its gap with that may be too wide."], "on_the_method": {"known_error": "On compounds with a large volume per atom in our tests, it missed measured formation enthalpies by 0.06 eV per atom and volumes by 1.7% on average. Its competing phases and elements may have used any of our builds. Put on one zero, their energies agreed within 0.13 meV per atom in nine of ten, but about one magnetic run in fifty ended in another state."}}, "run_times": {"relaxation_and_ground_state": ["The learned potential PET-MAD, first guess at the structure, which DFT may not use (24 atoms): 14 s on 4 vCPUs (AMD EPYC).", "r²SCAN+rVV10 single point, 3 runs (24 atoms): from 15 s (12 k-points, spin-polarised) to 19 s (60 k-points) on 16 vCPUs (AMD EPYC), summing to 50 s.", "r²SCAN+rVV10 single point (24 atoms, 8 k-points): 20 s on 4 vCPUs (AMD EPYC).", "r²SCAN+rVV10 relaxation, 2 runs (24 atoms): 15 s (8 k-points, 5 steps) and 22 s (12 k-points, 7 steps) on 16 vCPUs (AMD EPYC).", "r²SCAN+rVV10 single point with band energies, 2 runs (24 atoms, 12 k-points): 16 s (bands at 13 k-points) and 32 s (bands at 36 k-points) on 16 vCPUs (AMD EPYC).", "r²SCAN+rVV10+SOC single point with band energies (24 atoms, 8 k-points, bands at 11 k-points): 53 s on 16 vCPUs (AMD EPYC).", "Together these used 52 vCPU-minutes."]}}